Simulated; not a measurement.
{"formula": "Sc2NbCo5Si2", "space_group": "P4/mbm", "property": "orbital make-up of the electronic states", "method": {"name": "r²SCAN, with Löwdin's projections of the states", "program": "our DFT code", "known_error": "In our tests on 61 crystals, our DFT code and VASP agreed within 0.05 eV on a centre and 1 point on a share nine times in ten, but another choice of orbitals often changes a share by 10 to 60% of itself, and typically moves a centre by 0.1 eV, or by 0.3 for an early metal's d and 0.7 for a metal's p."}, "notes": ["Our DFT code projects the states on free atoms' orbitals, made orthogonal by Löwdin's method, and our own script averages over energy, so counts and shares are approximate.", "A shell's centre is the mean energy of the middle 80% of its filled states, over all its element's atoms, and its marks are the means around their 10% and 90% points. Its count includes its share of the bonds, so a formally empty shell has one too.", "Energies are from the Fermi level, and states are counted down to −12 eV, or −17 for Sc 3d, Nb 4d and Si 3p. A shell may have gaps between its marks, so its centre is a mean and needn't be a level. Weight in a distant band can pull a mark far out, and the centre too.", "Densities of states are of both spins, and are converged to about 5%, except beside narrow peaks and in dips. Those at the Fermi level are averaged over about 0.1 eV, so beside a steep edge they take in its tail.", "The rest of the states lies in shells that aren't named, such as most elements' outer s, or in no orbital, as between the atoms. Most metals' empty p shells aren't projected on, so their neighbours' counts and shares take in part of that weight.", "The d shell of Sc is wide enough to take in part of the neighbours' states, so its weight in the filled states and at the Fermi level can be too high.", "The remaining notes are on the crystal's structure and ground state.", "r²SCAN puts the magnetic metals Cr, Fe and Co too low in energy beside many of their compounds, so one that has been made can seem unstable, most of all where that element is among its competing phases.", "r²SCAN can give a metal moments that are too large, or that the real one lacks, and can choose the wrong order."], "caution": "The crystal's structure or ground state is in some doubt; see the notes after the results.", "structure": {"cell": {"a": 9.253, "c": 3.187}, "sites": [["Sc", "4g", 0.1747, 0.6747, 0], ["Nb", "2a", 0, 0, 0], ["Co", "2c", 0, 0.5, 0.5], ["Co", "8j", 0.0623, 0.2105, 0.5], ["Si", "4g", 0.3784, 0.8784, 0]], "relaxed_in": "r²SCAN", "starting_structure": "a calculated one from the Alexandria database"}, "values": {"filled_shells": {"Sc 3d": {"electrons_per_atom": 1.9, "centre_eV": -2.26, "lower_mark_eV": -5.6, "upper_mark_eV": -0.7}, "Nb 4d": {"electrons_per_atom": 4.3, "centre_eV": -2.74, "lower_mark_eV": -4.4, "upper_mark_eV": -1.0}, "Co 3d": {"electrons_per_atom": 7.9, "centre_eV": -2.23, "lower_mark_eV": -4.0, "upper_mark_eV": -0.9}, "Si 3p": {"electrons_per_atom": 3.1, "centre_eV": -4.27, "lower_mark_eV": -6.5, "upper_mark_eV": -1.4}}, "states_at_the_fermi_level_per_eV_per_atom": 0.34, "mean_states_per_eV_per_atom_in_ranges_from_the_fermi_level": {"−1.5 to 0 eV": 0.98, "−0.3 to 0 eV": 0.32, "0 to 0.3 eV": 0.37, "0 to 1.5 eV": 0.72}, "shares_at_the_fermi_level_percent": {"Co 3d": 39, "Sc 3d": 17, "Nb 4d": 16, "Si 3p": 10, "the rest": 18}, "states_at_the_fermi_level_per_eV_per_atom_of_its_element": {"Sc 3d": 0.28, "Nb 4d": 0.55, "Co 3d": 0.26, "Si 3p": 0.17}}, "ground_state": {"method": "r²SCAN", "program": "our DFT code", "energy_above_hull_meV_per_atom": 82, "magnetic_order": "ferromagnetic", "kind_of_order_is_decided_in_this_method": false}, "notes_on_the_results": {"notes": ["Within 1.5 eV of the Fermi level the density of states, per eV and atom and averaged over about 0.1 eV, is highest (1.83) at −1.40 eV. Within 1.5 eV of the Fermi level it is lowest (0.29) at −0.15 eV.", "The remaining notes are on the crystal's structure and ground state.", "The magnetic order is undecided, since the lowest states are too close to rank with confidence."]}, "run_times": {"this_property": ["Our DFT code, r²SCAN single point with density of states (20 atoms, 176 k-points, 1,029-point k-mesh for the density of states, spin-polarised): 2.4 min on 16 vCPUs (Intel Xeon).", "Our DFT code, r²SCAN single point with density of states (20 atoms, 612 k-points, 1,029-point k-mesh for the density of states, spin-polarised): 9.0 min on 32 vCPUs (Intel Xeon).", "Together these used 5.5 vCPU-hours."]}}